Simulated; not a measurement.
{"formula": "DyBi2O4Br", "space_group": "P4/mmm", "property": "refractive index and optical absorption", "method": {"name": "r²SCAN by independent particles, moved to HSE06's gap, without excitons, local fields, phonons or spin–orbit coupling", "program": "our DFT code"}, "notes": ["If p, d or f levels of Bi form a band edge, spin–orbit coupling mixes them, which can brighten a weak or forbidden transition, though not one that parity forbids, and can shrink the spread between polarisations. The 4f electrons of Dy are held in the core, so every transition from or to them is missing, and the real crystal can absorb light below these onsets.", "The onsets share the error of HSE06's gap. In our tests on 56 compounds of Tl, Pb or Bi, HSE06 without spin–orbit coupling missed the measured gap by 0.5 eV on average, and was usually too wide.", "The remaining notes are on the crystal's structure and ground state.", "Dy is calculated as trivalent, with its 4f electrons held in the core, so their moment and levels are left out. Its PAW file is pslibrary's, regenerated with an added f projector that was set by agreement with VASP.", "The gap in r²SCAN is typically 20 to 30% too narrow, by our tests.", "With spin–orbit coupling a gap in r²SCAN is usually too narrow, so it needn't be nearer the real one than the gap without.", "The ground state's values with spin–orbit coupling are our DFT code's without it, plus the changes that VASP finds in r²SCAN, since our DFT code can't add it with our PAW files that hold 4f electrons in the core."], "caution": "Some of these results are doubtful; see the notes after them.", "structure": {"cell": {"a": 3.876, "c": 9.256}, "sites": [["Dy", "1a", 0, 0, 0], ["Bi", "2h", 0.5, 0.5, 0.2677], ["O", "4i", 0, 0.5, 0.1485], ["Br", "1b", 0, 0, 0.5]], "relaxed_in": "r²SCAN", "starting_structure": "a measured one from the Crystallography Open Database"}, "values": {"refractive_index_at_long_wavelengths": 2.27, "electronic_permittivity": 5.17, "refractive_index_at_589_nm": 2.37, "refractive_index_at_589_nm_by_polarisation": {"across c": 2.4, "along c": 2.3}, "birefringence_at_long_wavelengths": 0.093, "birefringence_at_589_nm": 0.096, "abbe_number": null, "onset_of_direct_absorption_at_1_per_μm_eV": 3.06, "onset_above_band_gap_eV": 0.76, "onset_of_direct_absorption_at_10_per_μm_eV": 4.31, "direct_absorption_at_589_nm_per_μm": 0, "efficiency_of_an_ideal_solar_cell_0.5_μm_thick_by_direct_absorption_percent": 3.3}, "ground_state": {"method": "r²SCAN", "program": "our DFT code", "energy_above_hull_meV_per_atom": 0, "magnetic_order_without_4f_moments": "none"}, "notes_on_the_results": {"notes": ["Every transition is moved up by 0.61 eV, which makes the least direct gap 2.84 eV, as in HSE06. The band gap in HSE06 is 2.30 eV, and without phonons nothing is absorbed between the two.", "The transition across r²SCAN's least direct gap, at Γ, is weak: its Kane energy 2|p|²/m is 0.91 eV, as a mean over polarisations (0.00 across c and 2.7 along c). The first transition at that point whose mean Kane energy is 1 eV or more lies 0.73 eV higher.", "Some polarisation reaches 1 per μm at 2.87 eV, and at 3.55 eV all of them do, a spread of 0.68 eV. By axis, it is first reached at 3.55 eV across c and 2.87 eV along c.", "Up to 10 eV, the mean ε₂, smoothed, has a peak of 11 at 6.8 eV.", "The mean index rises by 0.0777 from 656 to 486 nm, for an Abbe number of 17.6, which doesn't count, since with phonons the crystal would absorb some of that light across its indirect gap.", "Sunlight (AM1.5G) offers 9.0 mA/cm² above the band gap of 2.30 eV, of which a film 500 nm thick on a mirror, with no reflection at its front, absorbs 1.8 by direct transitions. With only the radiative loss of a perfect absorber with that gap, a film's efficiency would be 3.3%. With so indirect a gap a real film also absorbs with a phonon's help, as silicon does, and could be far more efficient.", "Spin–orbit coupling, which is left out, narrows the least direct gap by an estimated 0.16 eV, and may move the onsets by as much.", "The remaining notes are on the crystal's structure and ground state.", "The ground state's band edges weren't searched for again with spin–orbit coupling, so its gap with that may be too wide."], "on_the_method": {"known_error": "We have no test with 4f electrons held in the core, and in our tests on 54 other crystals with direct gaps over 1.2 eV, it missed the refractive index measured below the gap by 3% on average."}}, "run_times": {"this_property": ["Our DFT code, HSE06 single point with band energies (8 atoms, 72 k-points, bands at 3 k-points): 36 s on 16 vCPUs (AMD EPYC).", "Our DFT code, r²SCAN single point with independent-particle optics, 2 runs (8 atoms, 147 k-points): 7 s (1 k-point for the optics, 18 empty bands) and 70 s (34 empty bands) on 4 vCPUs (AMD EPYC).", "Together these used 15 vCPU-minutes."]}}